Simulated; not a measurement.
{"material": "amorphous In₃₁Si₂₇Zn₂₃Sn₁₉ oxide", "family": "amorphous oxide semiconductors", "design": {"base": "In", "second": "Zn", "second_percent": 23, "third": "Sn", "third_percent": 19, "fourth": "Si", "fourth_percent": 27}, "nominal_atomic_percent": {"In": 11.85, "O": 61.76, "Si": 10.33, "Sn": 7.27, "Zn": 8.8}, "method": "One cell of this glass, which learned potentials quenched from the melt and DFT then relaxed. One cell's values scatter about the glass's. Springs kept the hot anions from pairing. So fast a quench leaves more disorder than a real glass has, and the composition may really crystallise or unmix. VASP then calculated the cells in r²SCAN+rVV10 at one k-point, without spin. A cell counts as relaxed if no force is over 0.15 eV/Å. A learned potential proposes how the ions follow a strain or a field, and directions in which it slides are pinned. That can leave one cell's modulus a fifth too high. The moduli are Voigt's averages, an upper bound. Neighbours are counted within 1.32 times the cation's usual distance to its three nearest anions, and their means are over the cations. The mean bond length averages each kind of bond's median. The formation energy is from the elements' crystals and molecules, whose runs had their own cutoff and k-meshes, with no correction. The electrons' responses are plain r²SCAN's. ε∞ is from our DFT code, by perturbation theory on a 3×3×3 mesh, with the cells as VASP had relaxed them. The ions' part of κ is VASP's, with Born charges from a finite field at one k-point. The spectrum is VASP's, of independent electrons on a 3×3×3 mesh, with the empty bands raised by HSE06's shift. Tauc's line is fitted where α is 30,000 to 200,000 per cm, and no gap is given where it ends well below the cells' lowest transitions. The index is at 633 nm, from our DFT code's ε∞, with that spectrum's dispersion.", "check_against_measurements": {"summary": "Against measurements on dense films and bulk glasses of oxides and oxynitrides, this method's mean error, and its root-mean-square error in a change, were: density 1% low and 5% (45 cases); Young's modulus 18% low and 21% (29 cases); index 1% high and 3% (34 cases); dielectric constant κ 3% low and 37% (76 cases); Tauc gap 13% low and 23% (31 cases, and 1 with no value). Over amorphous materials of all sorts, they were 1% high and 2% for 50 bond lengths, and 1% high and 13% for 53 coordination numbers. No formation energy or thermal conductivity was compared. Those cases had ε∞ from VASP's finite field at one k-point, so the index and κ with our DFT code's ε∞ haven't been compared with measurements.", "properties": {"density": {"bar": "met", "least_change_taken_as_resolved": "12%"}, "Young's modulus": {"bar": "missed, with an error in a change of 21% (23% among films), against a bar of 11% and 64% for predicting no change", "least_change_taken_as_resolved": "26%"}, "refractive index": {"bar": "missed, with an error in a change of 4.1% among films, against a bar of 3.5% and 19% for predicting no change", "least_change_taken_as_resolved": "7%"}, "dielectric constant κ": {"bar": "missed, with an error in a change of 37% (45% among films), against a bar of 15% and 90% for predicting no change", "least_change_taken_as_resolved": "57%"}, "mean bond length": {"bar": "missed, with an error in a change of 2.7% among films, against a bar of 2% and 22% for predicting no change", "least_change_taken_as_resolved": "4%"}, "mean coordination number": {"bar": "missed, with an error in a change of 13% (15% among films), against a bar of 10% and 69% for predicting no change", "least_change_taken_as_resolved": "17%"}}}, "atoms_in_the_cell": {"In": 12, "O": 63, "Si": 10, "Sn": 8, "Zn": 9}, "density_g_per_cm3": 5.402, "youngs_modulus_gpa": 96.836, "mean_coordination": 4.974, "mean_bond_length_angstrom": 1.99, "formation_energy_ev_per_atom": -2.082, "static_dielectric_constant": 11.46, "refractive_index": 1.931, "tauc_gap_ev": 2.971, "bulk_modulus_gpa": 80.713, "shear_modulus_gpa": 37.243, "electronic_dielectric_constant": 3.605, "hse06_gap_between_levels_at_gamma_ev": 2.758, "failures": [], "structure_from_the_learned_potential": {"cubic_cell_side_angstrom": 10.932, "positions_angstrom": {"In": [[10.873, 6.601, 0.408], [6.15, 2.558, 4.661], [8.574, 2.578, 7.673], [2.292, 4.648, 1.427], [2.982, 9.479, 8.026], [8.701, 8.868, 10.35], [5.492, 1.295, 7.6], [2.804, 1.203, 10.18], [3.209, 8.065, 0.035], [1.332, 1.112, 2.374], [0.532, 4.177, 9.31], [9.061, 1.232, 4.543]], "O": [[7.453, 1.64, 6.191], [3.913, 5.147, 2.673], [5.437, 4.359, 5.349], [1.397, 3.265, 2.849], [3.819, 5.521, 9.209], [4.337, 8.323, 9.21], [3.267, 1.247, 1.452], [10.856, 7.012, 6.209], [10.2, 4.609, 4.103], [8.846, 4.59, 1.594], [4.88, 6.833, 0.525], [8.01, 1.964, 0.479], [0.369, 4.442, 0.544], [7.909, 0.098, 3.05], [10.617, 6.124, 9.268], [9.328, 4.06, 6.494], [6.712, 5.879, 2.178], [4.194, 0.184, 8.921], [4.25, 9.621, 6.319], [8.998, 7.271, 1.119], [3.557, 8.489, 2.206], [1.945, 6.632, 0.817], [9.21, 8.663, 8.295], [7.655, 5.572, 10.617], [1.678, 5.647, 4.69], [2.164, 9.87, 10.377], [0.387, 7.576, 3.455], [0.024, 2.005, 5.458], [9.733, 10.501, 5.644], [1.323, 2.201, 8.852], [5.455, 1.39, 0.288], [4.767, 1.464, 5.687], [2.084, 7.309, 8.247], [6.416, 5.433, 8.026], [2.76, 3.421, 5.405], [7.187, 10.58, 10.352], [6.396, 9.914, 4.833], [7.877, 5.753, 5.061], [6.915, 1.965, 9.019], [5.376, 2.655, 2.619], [10.202, 1.63, 2.679], [8.112, 3.183, 4.178], [5.295, 0.086, 2.727], [0.858, 9.849, 1.786], [2.983, 3.467, 10.71], [6.901, 8.061, 9.883], [4.978, 6.816, 4.435], [9.764, 0.777, 8.026], [6.562, 10.275, 7.462], [2.117, 8.211, 5.136], [0.883, 0.881, 0.204], [6.559, 8.723, 2.454], [5.486, 4.261, 10.608], [0.081, 8.528, 10.415], [2.113, 10.835, 3.905], [2.27, 0.751, 6.796], [3.868, 6.064, 6.632], [6.423, 7.937, 6.617], [9.619, 3.154, 9.412], [4.232, 2.947, 8.456], [9.84, 10.521, 0.097], [0.912, 9.572, 7.68], [1.845, 4.688, 7.732]], "Si": [[4.844, 1.333, 1.805], [2.875, 5.936, 7.89], [6.569, 10.117, 3.24], [0.596, 10.02, 0.166], [6.913, 1.223, 10.483], [8.05, 5.944, 1.239], [8.815, 4.457, 5.013], [4.175, 3.961, 9.711], [5.846, 9.369, 6.255], [0.9, 7.122, 4.948]], "Sn": [[6.232, 6.066, 6.147], [5.967, 6.347, 9.731], [3.695, 5.196, 4.763], [0.899, 3.689, 4.804], [5.199, 7.262, 2.497], [0.035, 7.739, 8.089], [1.904, 8.935, 3.25], [0.343, 0.337, 6.708]], "Zn": [[5.807, 9.587, 9.342], [2.595, 2.691, 7.297], [5.508, 4.349, 1.653], [8.562, 10.12, 7.225], [10.534, 1.385, 9.726], [8.384, 3.763, 10.733], [3.402, 0.22, 5.268], [9.017, 0.623, 1.512], [10.304, 3.579, 2.214]]}}, "structure_relaxed_by_dft": {"cubic_cell_side_angstrom": 10.893, "positions_angstrom": {"In": [[10.797, 6.551, 0.455], [6.141, 2.545, 4.625], [8.548, 2.549, 7.637], [2.309, 4.612, 1.426], [2.97, 9.431, 7.984], [8.655, 8.857, 10.316], [5.463, 1.279, 7.562], [2.808, 1.196, 10.148], [3.167, 8.003, 0.017], [1.317, 1.11, 2.376], [0.513, 4.144, 9.271], [9.038, 1.22, 4.504]], "O": [[7.46, 1.606, 6.129], [3.915, 5.149, 2.677], [5.435, 4.336, 5.352], [1.417, 3.245, 2.853], [3.796, 5.468, 9.186], [4.326, 8.242, 9.159], [3.238, 1.225, 1.473], [10.823, 6.96, 6.224], [10.184, 4.597, 4.075], [8.912, 4.704, 1.541], [4.827, 6.77, 0.525], [7.938, 2.042, 0.508], [0.41, 4.38, 0.525], [7.884, 0.093, 3.013], [10.545, 6.08, 9.273], [9.293, 4.028, 6.452], [6.691, 5.864, 2.192], [4.199, 0.153, 8.903], [4.242, 9.566, 6.287], [8.942, 7.347, 1.123], [3.527, 8.46, 2.197], [1.91, 6.602, 0.856], [9.152, 8.627, 8.271], [7.601, 5.632, 10.58], [1.684, 5.628, 4.677], [2.167, 9.827, 10.335], [0.355, 7.539, 3.453], [0.042, 1.986, 5.429], [9.724, 10.432, 5.582], [1.327, 2.181, 8.817], [5.403, 1.392, 0.283], [4.762, 1.444, 5.644], [2.056, 7.262, 8.286], [6.392, 5.423, 8.003], [2.777, 3.394, 5.39], [7.177, 10.594, 10.34], [6.403, 9.85, 4.81], [7.865, 5.756, 5.025], [6.882, 1.988, 8.974], [5.347, 2.657, 2.611], [10.156, 1.63, 2.646], [8.086, 3.188, 4.117], [5.271, 0.09, 2.739], [0.826, 9.803, 1.784], [3.019, 3.414, 10.693], [6.841, 8.09, 9.894], [4.969, 6.809, 4.443], [9.74, 0.765, 7.969], [6.54, 10.253, 7.439], [2.108, 8.181, 5.124], [0.898, 0.875, 0.209], [6.509, 8.687, 2.407], [5.514, 4.218, 10.562], [0.086, 8.484, 10.381], [2.055, 10.785, 3.922], [2.291, 0.7, 6.785], [3.84, 6.051, 6.624], [6.435, 7.909, 6.632], [9.568, 3.125, 9.386], [4.221, 2.911, 8.417], [9.814, 10.51, 0.049], [0.898, 9.517, 7.664], [1.808, 4.659, 7.689]], "Si": [[4.813, 1.33, 1.81], [2.845, 5.9, 7.877], [6.55, 10.067, 3.217], [0.599, 9.981, 0.158], [6.875, 1.272, 10.452], [8.012, 6.004, 1.24], [8.791, 4.45, 4.969], [4.197, 3.921, 9.681], [5.842, 9.328, 6.236], [0.886, 7.09, 4.946]], "Sn": [[6.23, 6.053, 6.122], [5.91, 6.388, 9.67], [3.695, 5.178, 4.763], [0.913, 3.675, 4.79], [5.153, 7.223, 2.492], [0.013, 7.698, 8.102], [1.873, 8.893, 3.236], [0.359, 0.309, 6.659]], "Zn": [[5.752, 9.601, 9.343], [2.582, 2.66, 7.26], [5.515, 4.334, 1.631], [8.536, 10.078, 7.171], [10.484, 1.356, 9.696], [8.323, 3.823, 10.659], [3.406, 0.2, 5.22], [8.964, 0.643, 1.465], [10.272, 3.568, 2.182]]}}, "run_times": ["r²SCAN response to a field in our DFT code, 4 runs (99 to 102 atoms): 27 to 30 s each on one H100."]}